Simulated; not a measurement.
{"formula": "C10H18Cl2N2O4Zn", "space_group": "C2/c", "property": "orbital make-up of the electronic states", "method": {"name": "r²SCAN+rVV10, with Löwdin's projections of the states", "program": "our DFT code", "known_error": "In our tests on 61 crystals, our DFT code and VASP agreed within 0.05 eV on a centre and 1 point on a share nine times in ten, but another choice of orbitals often changes a share by 10 to 60% of itself, and typically moves a centre by 0.1 eV, or by 0.3 for an early metal's d and 0.7 for a metal's p."}, "notes": ["Our DFT code projects the states on free atoms' orbitals, made orthogonal by Löwdin's method, and our own script averages over energy, so counts and shares are approximate.", "A shell's centre is the mean energy of the middle 80% of its filled states, over all its element's atoms, and its marks are the means around their 10% and 90% points. Its count includes its share of the bonds, so a formally empty shell has one too.", "What a shell has below the lowest energy that is counted, as in the 2s bands of N, O and F, is left out, so its count can be short.", "In our tests against measurement (in arXiv:1505.05245 and arXiv:2007.11150), r²SCAN put the d states of Zn and Cd 1.6 to 3.2 eV too high.", "Energies are from the valence-band top, and states are counted down to −12 eV, or −17 for Zn 3d. A shell may have gaps between its marks, so its centre is a mean and needn't be a level. Weight in a distant band can pull a mark far out, and the centre too.", "The shares of the highest filled and the lowest empty state are means over any states that are degenerate with them. Those within 0.3 eV can differ, since a flatter band nearby can outweigh that state.", "The rest of the states lies in shells that aren't named, such as most elements' outer s, or in no orbital, as between the atoms. Most metals' empty p shells aren't projected on, so their neighbours' counts and shares take in part of that weight.", "The remaining notes are on the crystal's structure and ground state.", "In a crystal of molecules, the gap in r²SCAN+rVV10 was typically 35 to 45% narrower than by G₀W₀ in our tests."], "structure": {"cell": {"a": 18.412, "b": 5.903, "c": 13.136, "beta": 105.06}, "sites": [["N", "8f", 0.1054, 0.1571, 0.1472], ["H", "8f", 0.052, 0.0539, 0.9925], ["H", "8f", 0.0587, 0.1109, 0.1711], ["H", "8f", 0.0614, 0.3536, 0.0099], ["H", "8f", 0.1264, 0.3103, 0.1831], ["H", "8f", 0.1626, 0.1388, 0.9287], ["H", "8f", 0.1894, 0.1893, 0.5403], ["H", "8f", 0.1972, 0.3265, 0.0355], ["H", "8f", 0.2037, 0.0179, 0.2489], ["H", "8f", 0.2374, 0.486, 0.3876], ["Zn", "4e", 0, 0.5409, 0.25], ["C", "8f", 0.0887, 0.1907, 0.0308], ["C", "8f", 0.1262, 0.2496, 0.6898], ["C", "8f", 0.1635, 0.0261, 0.6744], ["C", "8f", 0.1661, 0.1694, 0.0117], ["C", "8f", 0.2018, 0.0294, 0.5828], ["O", "8f", 0.0578, 0.2354, 0.6935], ["O", "8f", 0.165, 0.4235, 0.6987], ["Cl", "8f", 0.0722, 0.3163, 0.3731]], "relaxed_in": "r²SCAN+rVV10", "starting_structure": "a measured one from the Crystallography Open Database"}, "values": {"filled_shells": {"N 2p": {"electrons_per_atom": 3.6, "centre_eV": -6.61, "lower_mark_eV": -9.2, "upper_mark_eV": -3.2}, "H 1s": {"electrons_per_atom": 0.7, "centre_eV": -4.99, "lower_mark_eV": -9.4, "upper_mark_eV": -2.0}, "Zn 3d": {"electrons_per_atom": 10.0, "centre_eV": -4.35, "lower_mark_eV": -5.3, "upper_mark_eV": -2.6}, "C 2p": {"electrons_per_atom": 2.7, "centre_eV": -4.38, "lower_mark_eV": -8.6, "upper_mark_eV": -2.0}, "O 2p": {"electrons_per_atom": 4.8, "centre_eV": -2.85, "lower_mark_eV": -7.0, "upper_mark_eV": -0.4}, "Cl 3p": {"electrons_per_atom": 5.7, "centre_eV": -0.91, "lower_mark_eV": -3.1, "upper_mark_eV": -0.3}}, "shares_within_0.3_eV_of_the_valence_band_top_percent": {"O 2p": 46, "Cl 3p": 35, "C 2p": 9, "N 2p": 3, "Zn 3d": 3, "H 1s": 2, "the rest": 2}, "shares_within_0.3_eV_of_the_conduction_band_bottom_percent": {"C 2p": 45, "O 2p": 29, "H 1s": 11, "Cl 3p": 1, "the rest": 14}, "shares_of_the_highest_filled_state_percent": {"O 2p": 60, "Cl 3p": 16, "C 2p": 12, "N 2p": 5, "H 1s": 2, "Zn 3d": 2, "the rest": 3}, "shares_of_the_lowest_empty_state_percent": {"C 2p": 25, "H 1s": 21, "O 2p": 15, "Cl 3p": 2, "the rest": 36}}, "ground_state": {"method": "r²SCAN+rVV10", "program": "our DFT code", "energy_above_hull_meV_per_atom": 120, "magnetic_order": "none"}, "run_times": {"this_property": ["Our DFT code, r²SCAN+rVV10 single point with density of states (74 atoms, 75 k-points, 500-point k-mesh for the density of states): 7.3 min on 16 vCPUs (Intel Xeon)."]}}